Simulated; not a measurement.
{"formula": "Ca4SiN4", "space_group": "P2_1/c", "property": "point defect", "of": {"defect": "O on N's site", "site": ["N", "4e", 0.0941, 0.7458, 0.5114]}, "method": {"name": "r²SCAN supercell at one k-point, searched from several starting structures in PBEsol, corrected for its size, and set against HSE06's band edges", "program": "VASP 6.6.1, with our DFT code for the band edges and the permittivity, and pydefect 0.10.1 for the correction"}, "notes": ["The remaining notes are on the crystal's structure and ground state.", "The gap in r²SCAN is typically 20 to 30% too narrow, by our tests."], "caution": "Some of these results are doubtful; see the notes after them.", "values": {"host_band_gap_eV": 2.46, "stable_charges": [1, 0], "further_charges_may_be_stable": true, "transition_levels": [{"charges": "+1/0", "above_valence_band_eV": null, "below_conduction_band_eV": null}], "formation_energy_with_fermi_level_at_valence_band_top_eV": {"+1": -1.2, "0": null}, "formation_energy_with_fermi_level_in_mid_gap_eV": 0.03, "growth_for_these_energies": {"favours_the_defect": "most", "chemical_potentials_from_elements_at_0_K_eV": {"O": -6.18, "N": -2.18}, "in_equilibrium_with": ["solid Ca₅Si₂N₆ from the Materials Project", "solid Ca₂N from the Materials Project", "solid CaO from the Materials Project"]}}, "structure": {"cell": {"a": 9.138, "b": 5.958, "c": 10.952, "beta": 116.29}, "sites": [["Ca", "4e", 0.0459, 0.0805, 0.3787], ["Ca", "4e", 0.149, 0.0776, 0.154], ["Ca", "4e", 0.3548, 0.6514, 0.2317], ["Ca", "4e", 0.4194, 0.244, 0.4563], ["Si", "4e", 0.233, 0.6464, 0.4516], ["N", "4e", 0.0941, 0.7458, 0.5114], ["N", "4e", 0.1626, 0.0684, 0.8256], ["N", "4e", 0.3001, 0.621, 0.8885], ["N", "4e", 0.3984, 0.5306, 0.6047]], "relaxed_in": "r²SCAN", "starting_structure": "a measured one from the Crystallography Open Database"}, "ground_state": {"method": "r²SCAN", "program": "our DFT code", "energy_above_hull_meV_per_atom": 0, "magnetic_order": "none"}, "notes_on_the_results": {"notes": ["Charges from +1 to −1 were calculated, in a supercell of 72 atoms whose images lie 10.9 Å apart. There, at one mean-value k-point, away from Γ, VASP relaxed eleven defect structures with PBEsol, and then, with r²SCAN, the best at each charge that the defect held. A relaxation stops, often at its first step in the second functional, once it is predicted to gain under 4 meV more in the first or 8 meV in the second, and that gain is counted. One that runs out of steps may have up to 50 meV left. The size correction (after Kumagai and Oba) uses a static permittivity of 13.2 to 17.7 by axis. Of three sites it is on the one that is lowest at a charge of +1, by 0.06 and 0.13 eV in PBEsol. Its other charges were started only there, and on another site its levels may differ. Of the four sites that N has, only three were calculated.", "Aligned by the mean electrostatic potential, HSE06's valence-band top lies 0.52 eV below r²SCAN's, and its conduction-band bottom 0.11 eV above r²SCAN's, whose gap is 1.84 eV with the supercell's settings. Unless it is said below, a deep level stays put while those edges move, so its depth changes by that edge's shift.", "The level (+1/0) isn't settled: at a charge of 0, the search for a trapped electron found only one that has at most a quarter of its orbital on any one atom, and whose depth this method can't give. It isn't known whether the defect can turn negative.", "At a charge of +1, it has 1 Si at 1.76 Å and 5 Ca at 2.42 to 2.69 Å, where N had 1 Si at 1.77 Å and 5 Ca at 2.35 to 2.60 Å.", "At a charge of −1 the extra electrons spread widely from each of the search's usual starting structures that settled in PBEsol, whose conduction band lies too low. So three distorted starting structures were relaxed again at a k-point where that band lies 0.34 eV higher. None gave a settled structure with those electrons localised in the gap. A DX centre isn't ruled out.", "These further numbers aren't settled. At a charge of 0 the search for a trapped electron found one that is bound by 0.05 eV, but only 16% of it lies on its leading atom. The distortion that traps the electron costs 1.13 eV, so that its light would peak at 1.27 eV.", "These numbers aren't settled, and are only for information. With the Fermi level at the valence-band top, the formation energy came out at 1.23 eV or less at a charge of 0. A bound isn't a run's energy, but that of the next charge with a weakly bound carrier added.", "N₂ and O₂ are taken as no richer than at 1000 K and 1 bar, and all else is at 0 K. With the Fermi level less than 1.20 eV above the valence-band top its energy is below zero, so it would form until it had pushed the Fermi level back.", "Only the nearest neighbours are listed, so longer bonds may be left out. HSE06 often makes so wide a gap too narrow, by a few tenths of an eV or, in the widest, by over 2 eV, so levels may lie further from one edge or both than is given, and one just inside the true gap may be missed. The edges' error also passes into the formation energies of charged states, and of those with a shallow or localised carrier.", "The remaining notes are on the crystal's structure and ground state.", "Learned potentials relaxed some other structures of this formula and put them higher, and DFT didn't calculate them, so one may still be lower."], "on_the_method": {"known_error": "Twenty donors' levels were 0.15 eV from measured ones on average, but the seven deeper than 0.1 eV were 0.4 off and the worst 1.4; formation energies were 0.5 eV off for Schottky and Frenkel pairs, nearly all in halides, and a like calculation of neutral oxygen vacancies was 0.8 eV off."}}, "run_times": {"this_property": ["Our DFT code, r²SCAN single point (36 atoms, 24 k-points): 13 s on 4 vCPUs (Intel Xeon 6975P-C).", "Our DFT code, HSE06 single point (36 atoms, 24 k-points): 2.1 min on 32 vCPUs (AMD EPYC).", "Our DFT code, r²SCAN single point with band energies (36 atoms, 50 k-points, bands at 4 k-points): 9 s on 16 vCPUs (AMD EPYC).", "Our DFT code, r²SCAN DFPT Γ-point phonons, permittivity and Born charges with their ground state (36 atoms, 36 k-points, further k-points of its own for the field's response): 1.9 min on 16 vCPUs (AMD EPYC).", "pydefect, finite-size charge corrections, 13 runs: 2 to 3 s each on 4 vCPUs (Intel Xeon), summing to 30 s.", "Its runs, timed or not, include those on the perfect crystal, and any on an element, but not those behind its hull of competing phases."]}}